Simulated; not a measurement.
{"formula": "Ge", "space_group": "Fd-3m", "property": "the optical frequencies, with the atoms that move in each", "method": {"name": "lattice dynamics at Γ, starting from the crystal as relaxed in r²SCAN+rVV10", "program": "our DFT code", "run_in": "r²SCAN+rVV10", "as_run": ["Our DFT code calculated the vibrations at Γ from displacements in r²SCAN+rVV10, for the relaxed crystal."], "in_general": "The harmonic frequencies at the zone centre of the primitive cell are calculated in the ground state's own method and magnetic order, for a metal or an insulator. They leave out the longitudinal shift, anharmonicity and the rest of the zone, so they can't show that a crystal is stable. Against 15 or more crystals' measurements, r²SCAN's and HSE06's highest frequency was typically 2 or 3% off, more if soft. Our DFT code gives the force constants, or VASP the forces on displaced atoms, from which our own scripts take them. The scripts impose the crystal's symmetry and the acoustic sum rule, and find the modes."}, "notes": ["Our DFT code calculated the vibrations at Γ from displacements in r²SCAN+rVV10, for the relaxed crystal."], "structure": {"origin_choice": 2, "cell": {"a": 5.653}, "sites": [["Ge", "8a", 0.125, 0.125, 0.125]], "relaxed_in": "r²SCAN+rVV10", "starting_structure": "a measured one from the Crystallography Open Database"}, "values": {"lowest_optical_vibration_at_Γ_in_cm⁻¹": 299, "highest_vibration_at_Γ_without_the_longitudinal_shift_in_cm⁻¹": 299}, "notes_on_the_results": {"notes": ["Optical vibrations at Γ in cm⁻¹: 299 (×3).", "The root mean square of all the frequencies at Γ, with the three acoustic ones as zero, is 212 cm⁻¹."]}, "run_times": {"this_calculation": ["Our DFT code, r²SCAN+rVV10 finite-difference Γ-point phonons with their ground state (2 atoms, 1,024 k-points): 10 s on 4 vCPUs (Intel Xeon)."]}}